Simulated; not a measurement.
{"formula": "Hf3SiO8", "space_group": "P-43m", "property": "Bader charges", "method": {"name": "r²SCAN, with Bader's analysis of the density", "program": "our DFT code", "known_error": "In our tests on over 100 crystals, our DFT code's and VASP's mean charges of an element differed by 0.01 e in the median, and by about 0.3 e at most, in perchlorates, where our DFT code's match a calculation with all the electrons."}, "notes": ["Sites are numbered by element in the order of the structure's list, and are given only where an element's atoms differ by 0.05 e or more.", "A Bader charge is not an oxidation state: in a salt it's usually smaller, and in an alloy it also counts how the atoms share the space.", "Our own script averages the atoms' charges, and gives any maximum of the density on a bond between two like atoms of a non-metal or metalloid to those atoms.", "The values leave out spin–orbit coupling.", "The remaining notes are on the crystal's structure and ground state.", "The gap in r²SCAN is typically 20 to 30% too narrow, by our tests."], "structure": {"cell": {"a": 4.998}, "sites": [["Hf", "3c", 0, 0.5, 0.5], ["Si", "1a", 0, 0, 0], ["O", "4e", 0.193, 0.193, 0.193], ["O", "4e", 0.6957, 0.6957, 0.6957]], "relaxed_in": "r²SCAN", "starting_structure": "a calculated one from the Alexandria database"}, "values": {"mean_charges_e": {"Hf": 2.75, "Si": 3.31, "O": -1.45}, "charges_of_unlike_sites_e": {"O1": -1.56, "O2": -1.34}, "mean_basin_volumes_Å3": {"Hf": 9.7, "Si": 2.8, "O": 11.6}}, "ground_state": {"method": "r²SCAN", "program": "our DFT code", "energy_above_hull_meV_per_atom": 69, "magnetic_order": "none"}, "run_times": {"this_property": ["Our DFT code, r²SCAN single point with Bader charges (12 atoms, 500 k-points): 14 s on 4 vCPUs (AMD EPYC)."]}}